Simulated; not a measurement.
{"formula": "PuHCl3", "space_group": "P-1", "property": "relaxed structure and formation energy", "method": {"name": "r²SCAN+rVV10", "program": "dft", "known_error": "On compounds of Pa to Cm in our tests, with or without rVV10, it missed over 50 measured formation enthalpies by 0.07 to 0.08 eV per atom and 147 volumes by 2.2% on average."}, "notes": ["A learned potential took the relaxation's first steps, and DFT finished it. No distortion of lower symmetry was looked for, except any that an order of spins or orbitals brings, so the crystal may be unstable against one.", "The values with spin–orbit coupling rest on a further run, with no atom moved and the spins started along c. All the others leave it out. With Pa to Cm we haven't tested the coupling's effect on the formation energy against measurement, and it can differ much between functionals and between programs.", "The hull is built from a list of measured and predicted phases of these elements, in the same method. Most of those were relaxed by a learned potential and then loosely by DFT, which in a few left the potential's cell as it was.", "In our tests the cohesive energies of Th to Cm missed by up to 1 eV per atom.", "The density takes Pu's mass number as 244.", "The formation energy leaves out zero-point energy, which matters with so much hydrogen.", "A label such as Pu1 counts that element's sites, in the structure's order.", "The formation energy is relative to distorted δ-Pu (not its usual form, antiferromagnetic in r²SCAN+rVV10, unlike the real metal), H₂ molecules and Cl₂ molecules.", "Our list of phases has no other structure of this formula, so none was compared.", "A partly filled 5f shell has several states in r²SCAN, and a calculation can end in one that is up to 0.1 eV per atom above the lowest, with another gap and another ranking of the magnetic orders. An order of the 5f electrons can distort a crystal far more here than it really does: in our tests it strained a cubic one by 3.5%.", "The moments on plutonium are the spins alone, without the orbital moment, which opposes the spin and is usually as large or larger. The real moments on plutonium, and their order, may be quite different, or they may vanish. With five 5f electrons plutonium's real moment is about 1 μB at most, and with six it is zero, so a larger spin here doesn't mean a larger real moment.", "Plutonium has no stable isotope, so this crystal is radioactive.", "With spin–orbit coupling a gap in r²SCAN+rVV10 is usually too narrow, so it needn't be nearer the real one than the gap without.", "r²SCAN+rVV10 can choose the wrong magnetic order, or give one to a crystal that really has none."], "caution": "Some of these results are doubtful; see the notes after them.", "structure": {"cell": {"a": 5.428, "b": 6.764, "c": 13.082, "alpha": 85.1, "beta": 86.17, "gamma": 76.21}, "sites": [["Pu", "2i", 0.1835, 0.2457, 0.4141], ["Pu", "2i", 0.3161, 0.2535, 0.0885], ["H", "2i", 0.0101, 0.5413, 0.1847], ["H", "2i", 0.0838, 0.5208, 0.8232], ["Cl", "2i", 0.0915, 0.0582, 0.2494], ["Cl", "2i", 0.1404, 0.378, 0.608], ["Cl", "2i", 0.2113, 0.6559, 0.9875], ["Cl", "2i", 0.2947, 0.8509, 0.5173], ["Cl", "2i", 0.3481, 0.1158, 0.8948], ["Cl", "2i", 0.462, 0.4032, 0.2579]], "relaxed_in": "r²SCAN+rVV10", "before_relaxation": {"source": "a calculated one from the Alexandria database", "space_group": "P2/c", "cell": {"a": 7.158, "b": 7.105, "c": 13.111, "beta": 109.67}, "sites": [["Pu", "4g", 0.0006, 0.2502, 0.0871], ["H", "4g", 0.0557, 0.2406, 0.7623], ["Cl", "4g", 0.2315, 0.0594, 0.9989], ["Cl", "4g", 0.2324, 0.4398, 0.5861], ["Cl", "4g", 0.2523, 0.2511, 0.2966]]}}, "values": {"formation_energy_eV_per_atom": -1.956, "energy_above_hull_meV_per_atom": 56, "cohesive_energy_eV_per_atom": 3.95, "band_gap_eV": 0.75, "gap_is_direct": true, "least_direct_gap_eV": 0.75, "density_g_per_cm3": 5.03, "volume_Å3_per_atom": 23.21, "magnetic_order": "ferromagnetic", "kind_of_order_is_decided_in_this_method": false, "net_moment_μB_per_formula_unit": 5.0, "formation_energy_with_spin_orbit_eV_per_atom": -1.933, "band_gap_with_spin_orbit_eV": 0.63, "dimensions_of_bonding": 3, "is_polar": false, "nearest_neighbours_Å": {"H–H": 0.75, "Pu–H": 2.59, "H–Cl": 2.6, "Pu–Cl": 2.72}, "neighbours": {"Pu1": "7 Cl at 2.72 to 2.93 Å", "Pu2": "2 H at 2.59 and 2.60 Å and 7 Cl at 2.72 to 3.00 Å", "H1 and H2": "1 H at 0.75 Å and 1 Pu at 2.59 to 2.60 Å", "Cl1, Cl2 and Cl5": "2 Pu at 2.72 to 2.76 Å (102 to 104° apart)", "Cl3": "1 H at 2.60 Å and 3 Pu (2 at 2.87 and 1 at 3.00 Å)", "Cl4": "3 Pu (1 at 2.84, 1 at 2.89 and 1 at 2.93 Å)", "Cl6": "1 H at 2.62 Å and 2 Pu at 2.75 Å (Pu–Cl–Pu 102°)"}, "lowest_mixture_of_other_formulas": [{"formula": "PuCl3", "space_group": "P6_3/m", "share_of_atoms": 0.8, "formation_energy_eV_per_atom": -2.514, "structure_is_from": "the Materials Project"}, {"formula": "H2", "space_group": "I4/mmm", "share_of_atoms": 0.2, "formation_energy_eV_per_atom": -0.004, "structure_is_from": "the Materials Project"}], "energy_above_that_mixture_meV_per_atom": 56}, "notes_on_the_results": {"notes": ["The crystal's relaxation moved far from the starting structure.", "The crystal's relaxation began in space group P2/c with 20 atoms in the primitive cell, and didn't keep that symmetry.", "Through its 7 Cl, Pu1 shares edges with 4 Pu, and corners with 2 Pu. Through its 2 H and 7 Cl, Pu2 shares edges with 4 Pu, and corners with 2 Pu.", "The magnetic order is undecided, since an order that lay near or below parallel spins in rougher runs has no final run on this structure.", "The band gap is direct, at the zone-boundary point k = (0, 0.5, 0.5). Both edges of the gap belong to the majority spin. The conduction bands are as low at Γ, to within 0.01 eV. r²SCAN puts the filled 5f levels of plutonium too high and the empty ones too low, so the real gap may be much wider than r²SCAN's, as it was by 1.5 to 2 eV in our tests of three dioxides. Here k is in the reciprocal axes of the conventional cell.", "Spin–orbit coupling changes the gap by at most a third, and on average narrows the direct gaps by under a third of the least one, so the bands are taken not to be inverted by it."]}, "run_times": {"relaxation_and_ground_state": ["The learned potential PET-OMat, first guess at the structure, which DFT may not use (20 atoms): 15 s on 4 vCPUs (AMD EPYC).", "r²SCAN+rVV10 single point, 42 runs (spin-polarised): from 38 s (20 atoms, 40 k-points, light settings) to 9.9 min (20 atoms, 36 k-points, light settings) on 16 vCPUs, summing to 1.8 h.", "r²SCAN+rVV10 relaxation, 9 runs (20 atoms, spin-polarised): from 2.3 min (72 k-points, 2 steps) to 38 min (72 k-points, 14 steps) on 16 vCPUs, summing to 2.1 h.", "r²SCAN+rVV10 relaxation (20 atoms, 96 k-points, spin-polarised, 2 steps): 10 min on 32 vCPUs (Intel Xeon).", "r²SCAN+rVV10 relaxation, with its SCF unconverged, 4 runs (20 atoms, spin-polarised): from 5.8 min to 12 min (both of those: 48 k-points, 4 steps) on 16 vCPUs (Intel Xeon), summing to 36 min.", "r²SCAN+rVV10 relaxation, unconverged, 3 runs (20 atoms, spin-polarised): from 58 min (48 k-points, 30 steps) to 2.4 h (72 k-points, 40 steps) on 32 vCPUs (Intel Xeon), summing to 5.0 h.", "r²SCAN+rVV10 single point with band energies, 3 runs (20 atoms, spin-polarised): from 3.6 min (72 k-points, bands at 70 k-points) to 13 min (72 k-points, bands at 166 k-points) on 16 vCPUs, summing to 21 min.", "r²SCAN+rVV10+SOC single point with band energies, 2 runs (20 atoms, 30 k-points): 26 min (bands at 21 k-points) and 2.0 h (with a search for the band edges over many further k-points) on 16 vCPUs (Intel Xeon).", "Together these used 283 vCPU-hours."]}}